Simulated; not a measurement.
{"formula": "CsNaZn3O4", "space_group": "Cm", "property": "band gap", "method": {"name": "HSE06, without phonons or spin–orbit coupling, but for the values that name the coupling", "program": "dft", "known_error": "In our tests on 31 oxides and halides of Zn, Cd, Ga, In, Ge, Sn or Sb, HSE06's gap was nearly always narrower than the measured one, by 0.55 eV on average."}, "values": {"band_gap_eV": 3.13, "gap_type": "direct", "valence_top_at": "Γ", "conduction_bottom_at": "Γ", "least_direct_gap_eV": 3.13, "band_gap_with_spin_orbit_eV": 3.13}, "structure": {"cell": {"a": 11.921, "b": 3.505, "c": 8.35, "beta": 133}, "sites": [["Cs", "2a", 0, 0, 0], ["Na", "2a", 0.3869, 0, 0.5591], ["Zn", "2a", 0.1965, 0, 0.8356], ["Zn", "2a", 0.6383, 0, 0.4526], ["Zn", "2a", 0.8228, 0, 0.2083], ["O", "2a", 0.2053, 0, 0.6139], ["O", "2a", 0.4071, 0, 0.2081], ["O", "2a", 0.6434, 0, 0.872], ["O", "2a", 0.7517, 0, 0.3561]], "relaxed_in": "r²SCAN", "starting_structure": "a calculated one, made by putting other elements into a structure from the Materials Project or the Crystallography Open Database and relaxing it with the learned potential PET-OMat"}, "ground_state": {"method": "r²SCAN", "program": "dft", "energy_above_hull_meV_per_atom": 20, "band_gap_eV": 2.02, "magnetic_order": "none"}, "notes_on_the_results": {"notes": ["Spin–orbit coupling doesn't change the gap in r²SCAN on this structure, and so is taken not to change HSE06's."]}, "run_times": {"this_property": ["HSE06 single point with band energies (9 atoms, 81 k-points, bands at 5 k-points): 13 s on 16 vCPUs (Intel Xeon 6975P-C).", "r²SCAN+SOC single point with band energies (9 atoms, 81 k-points, with a search for the band edges over many further k-points): 19 s on 16 vCPUs (Intel Xeon).", "Together these used 8.5 vCPU-minutes.", "Of these, the runs added for a study of the band edges with spin–orbit coupling (methods run: r²SCAN+SOC) used 5.1 vCPU-minutes.", "A calculation may also rest on runs that weren't added for it."]}}